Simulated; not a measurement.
{"formula": "Rb2Sb2Se3S", "space_group": "P1", "property": "point defect", "of": {"defect": "Te on Sb's site", "site": ["Sb", "1a", 0.5668, 0.44, 0.9929]}, "method": {"name": "r²SCAN+rVV10 supercell at one k-point, searched from several starting structures in PBEsol, corrected for its size, and set against HSE06's band edges", "program": "VASP 6.6.1, with our DFT code for the band edges and the permittivity, and pydefect 0.10.1 for the correction"}, "notes": ["Charges from +1 to −1 were calculated, in a supercell of 48 atoms whose images lie 12.6 Å apart. There, at one mean-value k-point, away from Γ, VASP relaxed 13 defect structures with PBEsol, and then, with r²SCAN+rVV10, the best at each charge that the defect held. A relaxation stops, often at its first step in the second functional, once it is predicted to gain under 4 meV more in the first or 8 meV in the second, and that gain is counted. One that runs out of steps may have up to 50 meV left. The size correction (after Kumagai and Oba) uses a static permittivity of 5 to 32 by axis. Of two sites it is on the one that is lowest at a charge of +1, by 0.05 eV in PBEsol. Its other charges were started only there, and on another site its levels may differ.", "Only the nearest neighbours are listed, so longer bonds may be left out.", "The remaining notes are on the crystal's structure and ground state.", "The gap in r²SCAN+rVV10 is typically 20 to 30% too narrow, by our tests."], "structure": {"cell": {"a": 6.63, "b": 6.794, "c": 7.117, "alpha": 113.72, "beta": 106.92, "gamma": 93.58}, "sites": [["Rb", "1a", 0, 0, 0], ["Rb", "1a", 0.3137, 0.7146, 0.4805], ["Sb", "1a", 0.5668, 0.44, 0.9929], ["Sb", "1a", 0.7319, 0.2567, 0.4662], ["Se", "1a", 0.3674, 0.2346, 0.5242], ["Se", "1a", 0.8017, 0.6285, 0.4579], ["Se", "1a", 0.9313, 0.4637, 0.9297], ["S", "1a", 0.5105, 0.0928, 0.0101]], "relaxed_in": "r²SCAN+rVV10", "starting_structure": "a calculated one from the Open Quantum Materials Database"}, "values": {"host_band_gap_eV": 2.14, "stable_charges": [1, -1], "transition_levels": [{"charges": "+1/-1", "above_valence_band_eV": 0.96, "below_conduction_band_eV": 1.19}], "formation_energy_with_fermi_level_at_valence_band_top_eV": {"+1": -0.51, "-1": 1.4}, "formation_energy_with_fermi_level_in_mid_gap_eV": 0.33, "growth_for_these_energies": {"favours_the_defect": "most", "chemical_potentials_from_elements_at_0_K_eV": {"Te": 0.0, "Sb": -0.66}, "in_equilibrium_with": ["the phases into which the crystal would decompose, in its place", "elemental Te", "solid RbSbSe₂ from the Materials Project", "solid Rb₂TeSe₄ from the Materials Project"]}}, "ground_state": {"method": "r²SCAN+rVV10", "program": "our DFT code", "energy_above_hull_meV_per_atom": 21, "magnetic_order": "none"}, "notes_on_the_results": {"notes": ["Aligned by the mean electrostatic potential, HSE06's valence-band top lies 0.22 eV below r²SCAN+rVV10's, and its conduction-band bottom 0.28 eV above r²SCAN+rVV10's, whose gap is 1.64 eV with the supercell's settings. These values leave out spin–orbit coupling, which narrows the ground state's gap by 0.05 eV. Unless it is said below, a deep level stays put while those edges move, so its depth changes by that edge's shift.", "The level (+1/−1) takes more than one electron at once (negative U), and there the charge 0 lies 0.14 eV higher with its hole self-trapped (and its self-interaction taken out).", "At a charge of +1, it has 1 S at 2.35 Å and 3 Se at 2.52 to 2.84 Å, where Sb had 1 S at 2.42 Å and 3 Se at 2.59 to 2.89 Å. At a charge of −1, it has 2 Se at 2.57 to 2.62 Å, where Sb had 1 S at 2.42 Å and 3 Se at 2.59 to 2.89 Å (of which 1 Se is now 3.13 Å away and 1 S is now 3.85 Å away), and lies 0.4 Å off the site, and one S atom has moved 1.5 Å away from the defect's site.", "These energies put the crystal 21 meV per atom above its competing phases of other formulas, which is within the functional's error, so it is taken as level with them, which narrows the chemical potentials' range or fixes them.", "The following capture's numbers are only for information, and aren't settled, since one of its two states is never stable. At a charge of 0 the defect can capture an electron from the conduction-band bottom, which frees 1.33 eV. The atoms then move, by 6.1 amu^½ Å in mass-weighted distance, and give 0.61 eV to phonons, so the emission peaks at 0.72 eV. Of that relaxation, 0.18 eV is the correction for the cell's size, mostly for the ions' polarisation beyond it. The motion and its forces are only those within the cell. By the forces that set off that motion, the phonons' mean energy is 17 meV, and so the Huang–Rhys factor is 36. That makes the band 0.24 eV wide at half its height in the cold, and 0.42 eV at 300 K. The two states' parabolas cross 0.21 eV up, which is the classical barrier to capture without light. Any error in HSE06's gap passes into these energies. This capture is at the level (0/−1), 0.82 eV above the valence-band top and 1.33 eV below the conduction-band bottom. That isn't among the levels above, since the state at a charge of 0 misses being stable by 0.14 eV where it comes nearest. In that state the hole traps itself. 37% of its orbital is on one Te, with 19% on one S and 16% on one Se nearby. The Te's 3 bonds to Se, of 2.57 to 3.13 Å, change by between −0.14 and +0.07 Å. The Te moves 0.21 Å relative to those neighbours. Of the atoms that hold it, one S and one Te close from 3.85 to 3.12 Å. Another bond of 2.64 Å, between one S and one Sb, shortens by 0.17 Å.", "With the Fermi level at the valence-band top, the formation energy is 0.58 eV at a charge of 0. By these runs that charge is never stable.", "With the Fermi level less than 0.51 eV above the valence-band top, or less than 0.74 eV below the conduction-band bottom, its energy is below zero, so it would form until it had pushed the Fermi level back."], "on_the_method": {"known_error": "Twenty donors' levels were 0.15 eV from measured ones on average, but the seven deeper than 0.1 eV were 0.4 off and the worst 1.4; formation energies were 0.5 eV off for Schottky and Frenkel pairs, nearly all in halides, and a like calculation of neutral oxygen vacancies was 0.8 eV off."}}, "run_times": {"this_property": ["Our DFT code, r²SCAN single point (8 atoms, 36 k-points): 9 s on 4 vCPUs (Intel Xeon).", "Our DFT code, r²SCAN single point (8 atoms, 150 k-points): 10 s on 16 vCPUs (Intel Xeon).", "Our DFT code, r²SCAN single point with band energies (8 atoms, 36 k-points, bands at 155 k-points): 17 s on 16 vCPUs (Intel Xeon).", "Our DFT code, r²SCAN single point with band energies, 4 runs (8 atoms): from 15 s (36 k-points, bands at 15 k-points) to 26 s (36 k-points, bands at 80 k-points) on 4 vCPUs (Intel Xeon), summing to 81 s.", "Our DFT code, HSE06 single point with band energies (8 atoms, 48 k-points, bands at 3 k-points): 3.4 min on 16 vCPUs (Intel Xeon).", "Our DFT code, r²SCAN DFPT Γ-point phonons, permittivity and Born charges with their ground state (8 atoms, 4×4×4 k-mesh, further k-points of its own for the field's response): 54 s on 16 vCPUs (AMD EPYC).", "pydefect, finite-size charge corrections, 20 runs: 1 to 3 s each on 4 vCPUs (AMD EPYC), summing to 33 s.", "Its runs, timed or not, include those on the perfect crystal, and any on an element, but not those behind its hull of competing phases."]}}